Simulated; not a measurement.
{"formula": "Li2Fe2TiO5", "space_group": "P1", "property": "band gap", "method": {"name": "HSE06, without phonons or spin–orbit coupling", "program": "dft", "known_error": "In our tests on 44 magnetic insulators of 3d metals, HSE06 missed the measured gap, mostly an edge of absorption, by 0.7 eV on average, and was usually too wide."}, "notes": ["Whether the gap is direct is judged in the zone of the magnetic cell, which is twice as large as the crystal's primitive cell and folds its bands.", "The remaining notes are on the crystal's structure and ground state.", "r²SCAN+U can choose the wrong magnetic order, or give one to a crystal that really has none."], "caution": "The crystal's structure or ground state is in some doubt; see the notes after the results.", "values": {"band_gap_eV": 2.1, "gap_type": "direct", "least_direct_gap_eV": 2.1, "sizes_of_the_largest_moments_within_atomic_spheres_μB": {"Fe": 3.48, "O": 0.11}}, "structure": {"cell": {"a": 5.14, "b": 5.15, "c": 7.836, "alpha": 71.06, "beta": 83.71, "gamma": 69.97}, "sites": [["Li", "1a", 0, 0, 0], ["Li", "1a", -0.0018, 0.1966, 0.6083], ["Li", "1a", 0.4942, 0.2634, 0.4159], ["Li", "1a", 0.5137, 0.6842, 0.6094], ["Fe", "1a", 0.0293, 0.6054, 0.8053], ["Fe", "1a", 0.5087, 0.485, 0.0158], ["Fe", "1a", 0.502, 0.8801, 0.2178], ["Fe", "1a", 0.9947, 0.3859, 0.212], ["Ti", "1a", 0.0161, 0.7806, 0.4151], ["Ti", "1a", 0.5089, 0.0881, 0.7977], ["O", "1a", 0.2313, 0.0126, 0.4196], ["O", "1a", 0.2444, 0.6218, 0.2252], ["O", "1a", 0.258, 0.4293, 0.609], ["O", "1a", 0.2693, 0.2171, 1.0021], ["O", "1a", 0.2673, 0.8551, 0.8097], ["O", "1a", 0.7249, 0.3254, 0.8149], ["O", "1a", 0.7484, 0.7609, 0.9935], ["O", "1a", 0.7484, 0.9437, 0.6118], ["O", "1a", 0.7757, 0.1181, 0.2283], ["O", "1a", 0.7692, 0.5698, 0.4129]], "relaxed_in": "r²SCAN+U (U = 2.5 eV on Fe and 1.4 eV on Ti)", "starting_structure": "a calculated one from the Materials Project"}, "ground_state": {"method": "r²SCAN+U", "program": "dft", "energy_above_hull_meV_per_atom": 45, "band_gap_eV": 1.55, "magnetic_order": "antiferromagnetic"}, "notes_on_the_results": {"notes": ["The remaining notes are on the crystal's structure and ground state.", "Another structure of this formula, one from the Materials Project in space group P1 too but with its atoms arranged differently, lies 13 meV per atom below the crystal.", "The lowest calculated mixture of competing phases rests on the fitted energy of Fe, with which that metal's compounds are usually off by 0.1 eV for each of its atoms, and seldom by over 0.3. Alloys and other metal-rich compounds of Fe are left out in r²SCAN+U, and one of them might lower the mixture."]}, "run_times": {"this_property": ["HSE06 single point with band energies (40 atoms, 24 k-points, bands at 4 k-points, spin-polarised): 3.3 min on 16 vCPUs (Intel Xeon)."]}}